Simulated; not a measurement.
{"formula": "YFeO3", "space_group": "Pnma", "property": "lattice thermal conductivity", "of": {"temperature_K": 300}, "method": {"name": "the phonons' Boltzmann equation with three-phonon, four-phonon and isotope scattering but none by spins, and wave-like tunnelling between branches, on forces from r²SCAN+U", "program": "The DFT code, phono3py 4.13 and FourPhonon 1.3, with our own scripts for the force constants", "known_error": "In our test of r²SCAN near 300 K on 44 crystals that are bonded in three dimensions, it lay typically 13% above single crystals' measured values and 50% above polycrystals', and one in ten was off by a factor of 2. None of those was a metal or a magnet, or held hydrogen."}, "notes": ["The conductivity is a mean over directions, for the perfect lattice as it is at 0 K, whether or not that survives to this temperature.", "The force constants were fitted to the forces in 70 randomly displaced supercells, with Born charges found by perturbation theory with PBEsol+U, on the crystal as relaxed in that, with a U of 3.5 eV on Fe.", "The forces are those of the antiferromagnetic state that was calculated, at 0 K. Heat that the spins carry is left out, and so is their scattering of phonons. That scattering would lower the lattice's part, above all where the spins are disordered. In our test at 300 K, MnF₂, MnO and MnTe, and NiO and Fe₂O₃ with a U, came out at 0.7 to 1.4 times their measured conductivities, but Cr₂O₃ at 3.4 times.", "The strongest bonds set the cubic forces' share, which says little of a loosely held atom.", "The carriers' medians are weighted by the heat that each mode carries, and that of the free path needn't be the product of the other two. These medians follow whichever modes still carry the heat, so more scattering can raise them.", "Branches are counted from the lowest at each wavevector.", "The phonons' mesh has 315 wavevectors, and a listed mode's share of the heat is that of all its equivalent wavevectors together. The modes nearest Γ also stand for the longer waves that the mesh misses, so their shares, and those of the lowest frequencies, depend on the mesh.", "Tunnelling between branches is in the conductivity, and is left out of the shares of the heat and of the medians.", "The grains' walls are taken to scatter every phonon. The values by axis within one grain have the bulk crystal's tunnelling.", "An element's sites are numbered in the order in which the structure lists them.", "The heat capacity and the diffusivity too are the vibrations' alone.", "Wavevectors q are in the reciprocal axes of the conventional cell.", "The remaining notes are on the crystal's structure and ground state.", "In our tests on oxides, the gap in r²SCAN with a U missed measured ones by 0.5 eV on average, and was about as often too wide as too narrow.", "r²SCAN+U can choose the wrong magnetic order, or give one to a crystal that really has none."], "structure": {"cell": {"a": 5.602, "b": 7.628, "c": 5.286}, "sites": [["Y", "4c", 0.0687, 0.25, 0.4811], ["Fe", "4a", 0, 0, 0], ["O", "4c", 0.459, 0.25, 0.6128], ["O", "8d", 0.1958, 0.558, 0.6929]], "relaxed_in": "r²SCAN+U (U = 2.5 eV on Fe)", "starting_structure": "a measured one from the Crystallography Open Database"}, "values": {"conductivity_W_per_m_K": 5.7, "conductivity_by_axis_W_per_m_K": {"a": 5.6, "b": 5.5, "c": 6.0}, "isotopically_pure_conductivity_W_per_m_K": 5.7, "conductivity_in_100_nm_grains_W_per_m_K": 3.9, "conductivity_by_axis_within_one_100_nm_grain_W_per_m_K": {"a": 3.8, "b": 4.0, "c": 4.0}, "frequency_below_which_heat_is_carried_in_100_nm_grains_cm-1": {"50%": 91, "90%": 311}, "percent_of_heat_by_the_lowest_three_branches_in_100_nm_grains": 58, "lattice_thermal_diffusivity_mm2_per_s": 2.0, "isochoric_heat_capacity_MJ_per_m3_K": 2.91, "heat_carriers": {"median_free_path_nm": 41, "median_speed_km_per_s": 3.5, "median_lifetime_ps": 9.8, "percent_of_heat_capacity_that_carries_half_the_heat": 0.42}, "frequency_below_which_heat_is_carried_cm-1": {"50%": 72, "90%": 253}, "percent_of_heat_by_frequency_cm-1": {"0 to 50": 22, "50 to 100": 48, "100 to 150": 9, "150 to 200": 5, "200 to 250": 5, "250 to 300": 3, "300 to 350": 2, "350 to 400": 2, "over 400": 4}, "percent_of_heat_by_branch": {"1": 20, "2": 24, "3": 28, "4": 3, "5": 1, "6": 1, "7 to 60": 23}, "modes_that_carry_the_most_heat": [{"branch": 3, "at": "q = (0, 0, 1/9)", "equivalent_wavevectors": 2, "frequency_cm-1": 51, "speed_km_per_s": 7.2, "lifetime_ps": 39, "percent_of_heat": 6.8}, {"branch": 3, "at": "q = (1/7, 0, 0)", "equivalent_wavevectors": 2, "frequency_cm-1": 63, "speed_km_per_s": 7.1, "lifetime_ps": 24, "percent_of_heat": 5.4}, {"branch": 3, "at": "q = (1/7, 1/5, 0)", "equivalent_wavevectors": 4, "frequency_cm-1": 92, "speed_km_per_s": 6.9, "lifetime_ps": 10, "percent_of_heat": 3.5}, {"branch": 3, "at": "q = (0, 1/5, 1/9)", "equivalent_wavevectors": 4, "frequency_cm-1": 79, "speed_km_per_s": 6.5, "lifetime_ps": 12, "percent_of_heat": 3.5}, {"branch": 3, "at": "q = (1/7, 0, 1/9)", "equivalent_wavevectors": 4, "frequency_cm-1": 80, "speed_km_per_s": 6.8, "lifetime_ps": 9.0, "percent_of_heat": 3.0}, {"branch": 3, "at": "q = (0, 1/5, 0)", "equivalent_wavevectors": 2, "frequency_cm-1": 60, "speed_km_per_s": 6.4, "lifetime_ps": 15, "percent_of_heat": 2.9}, {"branch": 1, "at": "q = (1/7, 0, 1/9)", "equivalent_wavevectors": 4, "frequency_cm-1": 42, "speed_km_per_s": 3.6, "lifetime_ps": 32, "percent_of_heat": 2.9}, {"branch": 2, "at": "q = (1/7, 1/5, 1/9)", "equivalent_wavevectors": 8, "frequency_cm-1": 55, "speed_km_per_s": 3.6, "lifetime_ps": 17, "percent_of_heat": 2.9}], "heat_capacity_weighted_anharmonic_linewidth_percent_of_frequency": 2.4, "cubic_forces_at_classical_thermal_displacements_percent_of_harmonic": 14, "four_phonon_percent_of_heat_carrying_phonons_scattering": 8, "tunnelling_percent_of_conductivity": 10}, "ground_state": {"method": "r²SCAN+U", "program": "dft", "energy_above_hull_meV_per_atom": 0, "magnetic_order": "antiferromagnetic"}, "notes_on_the_results": {"notes": ["The conductivity would be 8% higher without four-phonon scattering, and unchanged in the relaxation-time approximation.", "Our own correction for the longest sound waves, which phono3py's mesh samples poorly, gives 17% of the conductivity.", "Tunnelling isn't calculated again for the mean values without four-phonon scattering, with one isotope of each element and in grains, but is held at 0.56 W/(m K).", "By the fitted force constants, the lowest optical mode at Γ is 99 cm⁻¹, with 64% of its kinetic energy on Y, 21% on O (20% on O2) and 15% on Fe; and the lowest mode of the waves that double the cell, at q = (0, 1/2, 0), is 81 cm⁻¹, moving the atoms mostly along c, with 52% of its kinetic energy on Y, 26% on Fe and 22% on O (16% on O2).", "A separate calculation of its harmonic spectrum, by frozen waves, found no imaginary mode at its own wavevectors."]}, "run_times": {"this_property": ["Drawing of randomly displaced supercells: 2 s on 4 vCPUs (AMD EPYC).", "r²SCAN+U single point, 74 runs (spin-polarised): from 13 s (60 atoms, 6 k-points) to 57 s (100 atoms, 2×2×2 k-mesh) on 16 vCPUs (AMD EPYC), summing to 34 min.", "PBEsol+U single point (20 atoms, 36 k-points, spin-polarised): 11 s on 4 vCPUs (AMD EPYC).", "PBEsol+U single point (20 atoms, 180 k-points, spin-polarised): 10 s on 16 vCPUs (AMD EPYC).", "PBEsol+U relaxation (20 atoms, 36 k-points, spin-polarised, 6 steps): 14 s on 16 vCPUs (Intel Xeon).", "PBEsol+U single point with band energies, 2 runs (20 atoms, 180 k-points, spin-polarised): 10 s (bands at 5 k-points) and 18 s (bands at 102 k-points) on 16 vCPUs (AMD EPYC).", "PBEsol+U DFPT permittivity and Born charges with their ground state (20 atoms, 72 k-points, 288-point k-mesh for the field's response in a reduced basis, spin-polarised): 6.8 min on 16 vCPUs (AMD EPYC).", "phono3py and FourPhonon, phonon Boltzmann transport with three-phonon scattering and randomly sampled four-phonon processes, after a fit of force constants to given forces (20 atoms, 315 three-phonon q-points): 3.9 min on 16 vCPUs (AMD EPYC).", "Together these used 12 vCPU-hours."]}}